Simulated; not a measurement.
{"series": "La in the voids of amorphous equal alloys of Ta", "what_changes": "the other metal", "about": "These values are gathered from the members' own records, and the series may have further members that aren't given here. A pair of members is compared in the methods that have both. The methods disagree on it if two put it in opposite orders, each by more than any stated margin, and it's otherwise too close to tell if one is within that margin. Signs are counted likewise. A percentage is null where the mean size is within the margin. Agreement between methods doesn't show that they're right.", "quantities": [{"quantity": "the mean solution energy of an extra atom that was put into a void, against its element, in eV", "methods_and_checks": ["Plane-wave PAW DFT, on paths that a learned potential proposed, in cells of 100 to 120 atoms that learned potentials quenched. The other methods are single points on them, and PBEsol's and RPBE's are scaled to their own volumes. This missed its check. In 16 scored cases in glasses of metals alone, the main method's mean barrier was on average 48% from the measured activation energy of diffusion (Hahn et al., 1987; Dörner and Mehrer, 1991; Sharma et al., 1994; Faupel et al., 2003; Rigoni et al., 2024), and too low in all, where our mark was 20%. So these single hops' barriers and rates shouldn't be taken for those of long-range diffusion. Changes between guests in one glass were off by a mean of 0.18 eV, or 65% of their measured size, and 8 of the 8 over 0.3 eV had the right sign. Ag's mean barrier in CuZr was 32% over a doubtful measurement that we had set aside beforehand. No solution energy was checked. Sites differ, so in nitrides and carbides a case's mean solution energy has a standard error of about 0.24 eV (34% of its typical size), and its mean barrier one of 0.23 eV (18%). In other hosts those are 0.16 eV (26%) and 0.18 eV (16%)."], "members": [{"member": "amorphous Co₅₀Ta₅₀"}, {"member": "amorphous Ni₅₀Ta₅₀", "note": "In 4 of 6 places it took a host atom's site.", "r²SCAN": 2.78, "PBEsol": 2.49, "RPBE": 2.5}, {"member": "amorphous Cu₅₀Ta₅₀", "note": "In 5 of 6 places it took a host atom's site. Its record has doubts on 1 of 6 places.", "r²SCAN": 1.81, "PBEsol": 1.69, "RPBE": 1.65}, {"member": "amorphous Ru₅₀Ta₅₀", "note": "In 4 of 6 places it took a host atom's site. Its record has doubts on 2 of 6 places.", "r²SCAN": 1.83, "PBEsol": 1.62, "RPBE": 1.68}]}, {"quantity": "the mean barrier of the lowest single hop that was found from where it came to rest, in eV", "methods_and_checks": ["Plane-wave PAW DFT, on paths that a learned potential proposed, in cells of 100 to 120 atoms that learned potentials quenched. The other methods are single points on them, and PBEsol's and RPBE's are scaled to their own volumes. This missed its check. In 16 scored cases in glasses of metals alone, the main method's mean barrier was on average 48% from the measured activation energy of diffusion (Hahn et al., 1987; Dörner and Mehrer, 1991; Sharma et al., 1994; Faupel et al., 2003; Rigoni et al., 2024), and too low in all, where our mark was 20%. So these single hops' barriers and rates shouldn't be taken for those of long-range diffusion. Changes between guests in one glass were off by a mean of 0.18 eV, or 65% of their measured size, and 8 of the 8 over 0.3 eV had the right sign. Ag's mean barrier in CuZr was 32% over a doubtful measurement that we had set aside beforehand. No solution energy was checked. Sites differ, so in nitrides and carbides a case's mean solution energy has a standard error of about 0.24 eV (34% of its typical size), and its mean barrier one of 0.23 eV (18%). In other hosts those are 0.16 eV (26%) and 0.18 eV (16%)."], "members": [{"member": "amorphous Co₅₀Ta₅₀"}, {"member": "amorphous Ni₅₀Ta₅₀", "note": "In 4 of 6 places it took a host atom's site.", "r²SCAN": 1.77, "PBEsol": 1.78, "RPBE": 1.65}, {"member": "amorphous Cu₅₀Ta₅₀", "note": "In 5 of 6 places it took a host atom's site. Its record has doubts on 1 of 6 places.", "r²SCAN": 1.28, "PBEsol": 1.33, "RPBE": 1.13}, {"member": "amorphous Ru₅₀Ta₅₀", "note": "In 4 of 6 places it took a host atom's site. Its record has doubts on 2 of 6 places.", "r²SCAN": 1.87, "PBEsol": 1.87, "RPBE": 1.77}]}, {"quantity": "the mean energy at that hop's top, against the guest's element, in eV", "methods_and_checks": ["Plane-wave PAW DFT, on paths that a learned potential proposed, in cells of 100 to 120 atoms that learned potentials quenched. The other methods are single points on them, and PBEsol's and RPBE's are scaled to their own volumes. This missed its check. In 16 scored cases in glasses of metals alone, the main method's mean barrier was on average 48% from the measured activation energy of diffusion (Hahn et al., 1987; Dörner and Mehrer, 1991; Sharma et al., 1994; Faupel et al., 2003; Rigoni et al., 2024), and too low in all, where our mark was 20%. So these single hops' barriers and rates shouldn't be taken for those of long-range diffusion. Changes between guests in one glass were off by a mean of 0.18 eV, or 65% of their measured size, and 8 of the 8 over 0.3 eV had the right sign. Ag's mean barrier in CuZr was 32% over a doubtful measurement that we had set aside beforehand. No solution energy was checked. Sites differ, so in nitrides and carbides a case's mean solution energy has a standard error of about 0.24 eV (34% of its typical size), and its mean barrier one of 0.23 eV (18%). In other hosts those are 0.16 eV (26%) and 0.18 eV (16%)."], "members": [{"member": "amorphous Co₅₀Ta₅₀"}, {"member": "amorphous Ni₅₀Ta₅₀", "note": "In 4 of 6 places it took a host atom's site.", "r²SCAN": 4.55, "PBEsol": 4.27, "RPBE": 4.15}, {"member": "amorphous Cu₅₀Ta₅₀", "note": "In 5 of 6 places it took a host atom's site. Its record has doubts on 1 of 6 places.", "r²SCAN": 3.09, "PBEsol": 3.01, "RPBE": 2.79}, {"member": "amorphous Ru₅₀Ta₅₀", "note": "In 4 of 6 places it took a host atom's site. Its record has doubts on 2 of 6 places.", "r²SCAN": 3.7, "PBEsol": 3.48, "RPBE": 3.45}]}]}